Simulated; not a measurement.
{"formula": "Mg5Zr3", "space_group": "P4/mmm", "property": "optical response and colour of a metal", "method": {"name": "r²SCAN", "program": "dft", "known_error": "In our tests on 21 metals, its reflectance near 633 nm missed the measured one by 4 percentage points in the median, but by 19 to 28 in copper, TiN and AuAl₂, and in an earlier test by 38 in VN."}, "notes": ["The spectrum is that of independent particles, without local fields or spin–orbit coupling. The free electrons' damping isn't calculated, but taken as 0.1 eV. The transitions between bands are smeared by 0.1 eV, and their lifetimes, which would smooth peaks and dips, are left out.", "A reflectance is a flat surface's at normal incidence, and the colour is that of its mirror reflection in daylight. They and ε are means over polarisations. The film is free-standing and has that mean ε, and the sunlight is AM1.5G. The sphere is far smaller than the wavelength, and a value for a range is a mean over photon energy.", "The lowest plasmon is taken as the first energy at which ε₁ rises through zero with an ε₂ under 2, or under 5 if that zero is sharp. The strongest peak of energy loss can lie far higher. Over 8 eV ε₁ often grazes zero, so the plasmon can be many eV wide, and another zero could have counted. Its energy hasn't been tested against measurement."], "values": {"unscreened_plasma_energy_of_free_electrons_eV": 3.73, "least_unscreened_plasma_energy_over_polarisations_eV": 2.7, "polarisation_of_plasmon_and_onset": "across c", "lowest_plasmon_eV": 13.16, "interband_onset_eV": null, "reflectance_percent": {"450 nm": 75, "550 nm": 80, "633 nm": 81, "650 nm": 81}, "permittivity_at_633_nm": {"ε1": -29, "ε2": 23}, "interband_ε2": {"0.5 eV": 76, "0.75 eV": 64, "1 eV": 75, "1.25 eV": 74, "1.5 eV": 53, "2 eV": 21, "3 eV": 7.4, "5 eV": 4.0}, "plasmonic_quality_−ε1/ε2_at_633_nm": 1.3, "colour_CIELAB": {"L*": 92, "a*": 0, "b*": 4, "C*": 4}, "sunlight_absorbed_by_an_opaque_piece_percent": 24, "daylight_through_a_10_nm_film_percent": 19, "width_of_hyperbolic_range_eV": 0.0, "absorption_of_a_small_sphere_in_water_um2_per_um3": {"400 to 700 nm": 11, "700 to 1350 nm": 2.2}, "mean_interband_ε2_from_800_to_2500_nm": 69}, "structure": {"cell": {"a": 3.209, "c": 17.62}, "sites": [["Mg", "1a", 0, 0, 0], ["Mg", "2g", 0, 0, 0.2427], ["Mg", "2h", 0.5, 0.5, 0.1206], ["Zr", "1b", 0, 0, 0.5], ["Zr", "2h", 0.5, 0.5, 0.3732]], "relaxed_in": "r²SCAN", "starting_structure": "a calculated one from the Alexandria database"}, "ground_state": {"method": "r²SCAN", "program": "dft", "energy_above_hull_meV_per_atom": 19, "magnetic_order": "none"}, "notes_on_the_results": {"notes": ["The free electrons' plasma energy is 3.73 eV (4.2 across c and 2.7 along c). The plasmon is given for light polarised across c, where the crystal conducts best. That polarisation's ε₁ first rises through zero at 0.69 eV, but with an ε₂ of 60 that is too damped to count as a plasmon. The lowest zero that is sharp, or has little loss, is the plasmon at 13.16 eV.", "Up to 8 eV, the mean ε₂ of the transitions between bands has a local peak of 80 at 1.1 eV. For light polarised across c, the ε₂ of the transitions between bands is already over 1 at 0.3 eV, the lowest energy that is looked at, so no onset is given. A clear window, in which it stays under 1 just above the plasmon, is looked for only where the plasmon lies under 5 eV.", "At 633 nm, depending on the polarisation, it reflects 80% across c and 84% along c, a contrast of 4 points.", "The absorption of a small sphere of it in water has no strong, clear peak between 0.5 and 5 eV, but rises to 131 μm² per μm³ by 5 eV. The sphere's plasmon needs ε₁ near −3.5 and a small ε₂.", "From 0.3 eV, the lowest energy that is looked at, to 0.69 eV, ε₁ is negative for one polarisation and positive for another. But to count as hyperbolic it has to be larger in size than ε₂ in both, and no such range is 0.05 eV wide. Within that stretch it comes nearest at 0.51 eV, where ε is −30 + 81i across c and 34 + 91i along c."]}, "run_times": {"this_property": ["r²SCAN single point with independent-particle optics (8 atoms, 392 k-points, 67 empty bands, k·p interpolation between the k-points): 12 min on 4 vCPUs (AMD EPYC)."]}}